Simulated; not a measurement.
{"formula": "NbRhPt4", "space_group": "C2/m", "property": "orbital make-up of the electronic states", "method": {"name": "r²SCAN, with Löwdin's projections of the states", "program": "our DFT code", "known_error": "In our tests on 61 crystals, our DFT code and VASP agreed within 0.05 eV on a centre and 1 point on a share nine times in ten, but another choice of orbitals often changes a share by 10 to 60% of itself, and typically moves a centre by 0.1 eV, or by 0.3 for an early metal's d and 0.7 for a metal's p."}, "notes": ["Our DFT code projects the states on free atoms' orbitals, made orthogonal by Löwdin's method, and our own script averages over energy, so counts and shares are approximate.", "A shell's centre is the mean energy of the middle 80% of its filled states, over all its element's atoms, and its marks are the means around their 10% and 90% points. Its count includes its share of the bonds, so a formally empty shell has one too.", "Energies are from the Fermi level, and states are counted down to −12 eV, or −17 for Nb 4d. A shell may have gaps between its marks, so its centre is a mean and needn't be a level. Weight in a distant band can pull a mark far out, and the centre too.", "Densities of states are of both spins, and are converged to about 5%, except beside narrow peaks and in dips. Those at the Fermi level are averaged over about 0.1 eV, so beside a steep edge they take in its tail.", "The rest of the states lies in shells that aren't named, such as most elements' outer s, or in no orbital, as between the atoms. Most metals' empty p shells aren't projected on, so their neighbours' counts and shares take in part of that weight.", "These states are calculated without spin–orbit coupling, which would split Pt 5d."], "structure": {"cell": {"a": 4.833, "b": 8.389, "c": 4.807, "beta": 109.92}, "sites": [["Nb", "2a", 0, 0, 0], ["Rh", "2d", 0, 0.5, 0.5], ["Pt", "4g", 0, 0.3359, 0], ["Pt", "4h", 0, 0.1648, 0.5]], "relaxed_in": "r²SCAN", "starting_structure": "a calculated one from the Alexandria database"}, "values": {"filled_shells": {"Nb 4d": {"electrons_per_atom": 4.0, "centre_eV": -3.59, "lower_mark_eV": -6.5, "upper_mark_eV": -0.9}, "Rh 4d": {"electrons_per_atom": 8.2, "centre_eV": -2.83, "lower_mark_eV": -5.7, "upper_mark_eV": -0.6}, "Pt 5d": {"electrons_per_atom": 8.9, "centre_eV": -3.78, "lower_mark_eV": -6.2, "upper_mark_eV": -1.2}}, "states_at_the_fermi_level_per_eV_per_atom": 0.85, "mean_states_per_eV_per_atom_in_ranges_from_the_fermi_level": {"−1.5 to 0 eV": 0.89, "−0.3 to 0 eV": 0.81, "0 to 0.3 eV": 0.89, "0 to 1.5 eV": 0.68}, "shares_at_the_fermi_level_percent": {"Pt 5d": 47, "Rh 4d": 32, "Nb 4d": 13, "the rest": 8}, "states_at_the_fermi_level_per_eV_per_atom_of_its_element": {"Nb 4d": 0.67, "Rh 4d": 1.61, "Pt 5d": 0.6}}, "ground_state": {"method": "r²SCAN", "program": "our DFT code", "energy_above_hull_meV_per_atom": 45, "magnetic_order": "none"}, "notes_on_the_results": {"notes": ["Within 1.5 eV of the Fermi level the density of states, per eV and atom and averaged over about 0.1 eV, is highest (1.18) at the lower end of that range. Within 1.5 eV of the Fermi level it is lowest (0.36) at +1.10 eV.", "The remaining notes are on the crystal's structure and ground state.", "The crystal lies 45 meV per atom above another structure of this formula, one built by analogy with a form of Ta₄NbRh, in space group Cmmm."]}, "run_times": {"this_property": ["Our DFT code, r²SCAN single point with density of states (6 atoms, 648 k-points, 4,335-point k-mesh for the density of states): 40 s on 16 vCPUs (AMD EPYC)."]}}